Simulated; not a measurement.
{"formula": "La2Si2O7", "space_group": "P-1", "property": "pair of antisites", "of": {"defect": "La and Si on each other's sites", "ends_as": "another defect, in which an exchanged atom lies far from the site that it was given", "charge": 0}, "method": {"name": "r²SCAN supercell, relaxed in a fixed cell", "program": "dft", "known_error": "It wasn't checked against measurement; in seven tests a larger cell changed it by up to 0.34 eV, and may change it by more where the two atoms aren't neighbours or leave their sites."}, "notes": ["Two nearby atoms of unlike elements, from among La and Si, were exchanged in a supercell of 132 atoms that repeats every 9.8 Å, and all atoms were relaxed in the fixed cell.", "Only the neutral defect was calculated, though in a crystal with a gap a charged one may cost less.", "An element's sites are numbered in the order in which the structure lists them.", "The remaining notes are on the crystal's structure and ground state.", "The gap in r²SCAN is typically 20 to 30% too narrow, by our tests."], "caution": "Some of these results are doubtful; see the notes after them.", "values": {"energy_to_exchange_two_nearby_atoms_eV": 4.89}, "structure": {"cell": {"a": 6.82, "b": 6.875, "c": 12.517, "alpha": 82.84, "beta": 88.3, "gamma": 88.88}, "sites": [["La", "2i", 0.0809, 0.3337, 0.1558], ["La", "2i", 0.2377, 0.7152, 0.3517], ["La", "2i", 0.3226, 0.2631, 0.8615], ["La", "2i", 0.3692, 0.8671, 0.6394], ["Si", "2i", 0.1625, 0.8141, 0.0885], ["Si", "2i", 0.1634, 0.1942, 0.4118], ["Si", "2i", 0.2268, 0.3956, 0.6068], ["Si", "2i", 0.4302, 0.7844, 0.8962], ["O", "2i", 0.0037, 0.3266, 0.9517], ["O", "2i", 0.0182, 0.8663, 0.6546], ["O", "2i", 0.0608, 0.9817, 0.1499], ["O", "2i", 0.0766, 0.4155, 0.7086], ["O", "2i", 0.0926, 0.2832, 0.5242], ["O", "2i", 0.2937, 0.6384, 0.8385], ["O", "2i", 0.2974, 0.3521, 0.3363], ["O", "2i", 0.2995, 0.9035, 0.9827], ["O", "2i", 0.3035, 0.5971, 0.5423], ["O", "2i", 0.3085, 0.67, 0.1655], ["O", "2i", 0.3072, 0.0053, 0.447], ["O", "2i", 0.3804, 0.3151, 0.045], ["O", "2i", 0.4026, 0.2505, 0.6531], ["O", "2i", 0.4886, 0.9621, 0.8039]], "relaxed_in": "r²SCAN", "starting_structure": "a measured one from the Crystallography Open Database"}, "ground_state": {"method": "r²SCAN", "program": "dft", "energy_above_hull_meV_per_atom": 0, "magnetic_order": "none"}, "notes_on_the_results": {"notes": ["The cheapest pair is La4–Si3 (3.48 Å), whose exchange takes 4.89 eV.", "The exchanged Si ends 1.0 Å and the exchanged La ends 1.1 Å from the site that it was given, so the energy is that of what the swap turns into, and not of a plain pair of antisites. The distances that shorten by 0.4 Å or more, to under 3.6 Å, are 1 O–Si from 2.40 to 1.55 Å, 1 La–O from 3.18 to 2.49 Å, 1 La–O from 3.33 to 2.56 Å, 1 O–Si from 2.41 to 1.66 Å, 1 O–Si from 2.68 to 1.67 Å, 1 O–Si from 2.55 to 1.68 Å and 24 more, which may include new bonds. Besides, 2 La, 1 Si and 2 O move by 0.7 to 2.0 Å.", "The crystal's gap in r²SCAN is 5.37 eV, and the swap leaves no level deep in it, and no free electrons or holes. Its empty levels lie down to about 0.3 eV under the conduction band, and its filled levels lie up to about 0.2 eV above the valence band.", "A learned potential (PET-OMat) gave DFT its first guesses, and found no other low minimum by pushing the atoms around this pair, leaving aside any in which it goes back. Also relaxed: La4–Si1 (5.72 Å), 0.72 eV higher; La2–Si1 (3.33 Å), 0.75 eV higher; La2–Si3 (3.64 Å), 0.79 eV higher; La3–Si4 (3.49 Å), 0.85 eV higher; La1–Si1 (3.80 Å), 0.85 eV higher; La4–Si2 (3.75 Å), 0.91 eV higher. Further pairs were relaxed only with that potential, which puts La3–Si1 (3.60 Å), La1–Si4 (3.48 Å), La3–Si1 (3.39 Å) and 25 more higher, though it can misrank them."]}, "run_times": {"this_property": ["The learned potential PET-OMat, relaxations of a supercell with an antisite pair (132 atoms, 35 defect positions): 11 min on 16 vCPUs (AMD EPYC).", "r²SCAN relaxation in a fixed cell, 8 runs (132 atoms, 4 k-points): from 54 s to 95 s (both of those: 6 steps) on 16 vCPUs (AMD EPYC), summing to 8.8 min.", "r²SCAN single point, 17 runs: from 9 s (44 atoms, 12 k-points) to 89 s (132 atoms, 12 k-points) on 16 vCPUs (AMD EPYC), summing to 16 min.", "Together these used 9.6 vCPU-hours.", "Its runs, timed or not, include those on the perfect crystal."]}}